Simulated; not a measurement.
{"formula": "CsCuHgSe2", "space_group": "Cmme", "property": "band gap", "method": {"name": "HSE06, without phonons or spin–orbit coupling, but for the values that name the coupling", "program": "dft", "known_error": "In our tests on 80 compounds of Cu or Ag, HSE06 missed the measured gap by 0.35 eV on average, and was usually too narrow."}, "notes": ["HSE06's band edges were sought on its k-mesh, at points where the ground state's bands lie at or near their edges, and where its own levels pointed to a narrower gap. So a place that symmetry doesn't fix is usually taken from those bands, and is only rough.", "The change that spin–orbit coupling makes to the gap is from HSE06 made self-consistent with it.", "Coordinates of k are in the reciprocal axes of the conventional cell."], "structure": {"cell": {"a": 6.635, "b": 14.245, "c": 6.168}, "sites": [["Cs", "4g", 0, 0.25, 0.2474], ["Cu", "4c", 0, 0, 0], ["Hg", "4b", 0.25, 0, 0.5], ["Se", "8m", 0, 0.1109, 0.7398]], "relaxed_in": "r²SCAN+rVV10", "starting_structure": "a calculated one from the Alexandria database"}, "values": {"band_gap_eV": 2.13, "gap_type": "indirect", "valence_top_at": "zone-boundary point k = (0, 0, 0.5)", "conduction_bottom_at": "Γ", "least_direct_gap_eV": 2.59, "least_direct_gap_at": "near k = (0.58, 0, 0.49)", "band_gap_with_spin_orbit_eV": 2.1, "least_direct_gap_with_spin_orbit_eV": 2.56}, "ground_state": {"method": "r²SCAN+rVV10", "program": "dft", "energy_above_hull_meV_per_atom": 54, "band_gap_eV": 1.48, "band_gap_with_spin_orbit_eV": 1.47, "magnetic_order": "none"}, "run_times": {"this_property": ["HSE06 single point with band energies, 2 runs (10 atoms): 19 s (3×3×3 k-mesh, bands at 2 k-points) and 37 s (48 k-points, bands at 5 k-points) on 16 vCPUs (Intel Xeon).", "HSE06+SOC single point with band energies (10 atoms, 3×3×3 k-mesh, bands at 2 k-points): 2.3 min on 32 vCPUs (Intel Xeon).", "Together these used 90 vCPU-minutes."]}}